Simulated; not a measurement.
{"formula": "Na2Mg2FeH8", "space_group": "Pbam", "property": "orbital make-up of the electronic states", "method": {"name": "r²SCAN, with Löwdin's projections of the states", "program": "our DFT code", "known_error": "In our tests on 61 crystals, our DFT code and VASP agreed within 0.05 eV on a centre and 1 point on a share nine times in ten, but another choice of orbitals often changes a share by 10 to 60% of itself, and typically moves a centre by 0.1 eV, or by 0.3 for an early metal's d and 0.7 for a metal's p."}, "notes": ["Our DFT code projects the states on free atoms' orbitals, made orthogonal by Löwdin's method, and our own script averages over energy, so counts and shares are approximate.", "A shell's centre is the mean energy of the middle 80% of its filled states, over all its element's atoms, and its marks are the means around their 10% and 90% points. Its count includes its share of the bonds, so a formally empty shell has one too.", "Energies are from the valence-band top, and states are counted down to −12 eV. A shell may have gaps between its marks, so its centre is a mean and needn't be a level. Weight in a distant band can pull a mark far out, and the centre too.", "The shares of the highest filled and the lowest empty state are means over any states that are degenerate with them. Those within 0.3 eV can differ, since a flatter band nearby can outweigh that state.", "The rest of the states lies in shells that aren't named, such as most elements' outer s, or in no orbital, as between the atoms. Most metals' empty p shells aren't projected on, so their neighbours' counts and shares take in part of that weight.", "The remaining notes are on the crystal's structure and ground state.", "The gap in r²SCAN is typically 20 to 30% too narrow, by our tests."], "values": {"filled_shells": {"Fe 3d": {"electrons_per_atom": 7.3, "centre_eV": -0.84, "lower_mark_eV": -3.7, "upper_mark_eV": -0.1}, "H 1s": {"electrons_per_atom": 1.5, "centre_eV": -3.68, "lower_mark_eV": -6.2, "upper_mark_eV": -2.3}}, "shares_within_0.3_eV_of_the_valence_band_top_percent": {"Fe 3d": 94, "H 1s": 1, "the rest": 5}, "shares_within_0.3_eV_of_the_conduction_band_bottom_percent": {"Fe 3d": 50, "H 1s": 25, "the rest": 26}, "shares_of_the_highest_filled_state_percent": {"Fe 3d": 92, "H 1s": 4, "the rest": 3}, "shares_of_the_lowest_empty_state_percent": {"Fe 3d": 55, "H 1s": 25, "the rest": 20}}, "structure": {"cell": {"a": 5.243, "b": 10.894, "c": 4.435}, "sites": [["Na", "4g", 0.0007, 0.3598, 0], ["Mg", "4h", 0.0371, 0.129, 0.5], ["Fe", "2a", 0, 0, 0], ["H", "4g", 0.0336, 0.1454, 0], ["H", "4h", 0.1449, 0.7191, 0.5], ["H", "8i", 0.216, 0.9882, 0.2436]], "relaxed_in": "r²SCAN", "starting_structure": "a calculated one from the Materials Cloud three-dimensional crystals database, as copied in the data set Massive Atomic Diversity"}, "ground_state": {"method": "r²SCAN", "program": "our DFT code", "energy_above_hull_meV_per_atom": 0, "magnetic_order": "none"}, "run_times": {"this_property": ["Our DFT code, r²SCAN single point with density of states (26 atoms, 90 k-points, 715-point k-mesh for the density of states): 18 s on 16 vCPUs (AMD EPYC)."]}}